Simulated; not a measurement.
{"series": "H2O* → OH* + H* on Mo(110)", "what_changes": "the layer that covers the face", "about": "These values are gathered from the members' own records, and the series may have further members that aren't given here. A pair of members is compared in the methods that have both. The methods disagree on it if two put it in opposite orders, each by more than any stated margin, and it's otherwise too close to tell if one is within that margin. Signs are counted likewise. A percentage is null where the mean size is within the margin. Agreement between methods doesn't show that they're right.", "quantities": [{"quantity": "the top above the free molecule, in eV", "methods_and_checks": ["Plane-wave PAW DFT. rev-vdW-DF2 made the structures and vibrations, from starts that learned potentials proposed, and r²SCAN+rVV10, optB88-vdW and RPBE are single points on those structures. optB88-vdW is close kin to rev-vdW-DF2, so their agreement shows little. RPBE has no dispersion, so it binds large fragments too weakly, to the slab and to each other. A star marks what is adsorbed. Energies are electronic, with no zero-point energy unless they say so. PET-MAD ran with D3 dispersion. A covered cell keeps its whole layer, and no barrier to getting through that is counted. Against 15 barriers of small molecules on Ru, Rh, Ir and NiAl, derived from measurements (three are those of functionals that match molecular beams, one of them RPBE), the mean absolute error was 0.41 eV (46% of the mean size) in rev-vdW-DF2, 0.50 (55%) in r²SCAN+rVV10, 0.35 (39%) in optB88-vdW and 0.16 (18%) in RPBE. On average rev-vdW-DF2 put the 7 from the gas 0.56 eV (77%) too low, the 5 splittings on the surface 0.29 eV (31%) too low and the 3 recombinations 0.28 eV (22%) too high. In rev-vdW-DF2, 29 differences between them of over 0.2 eV (0.87 on average) were 58% off, and 86% had the right sign. So rev-vdW-DF2 missed our pass mark (0.2 eV and 25%, with differences under 50% off and 85% right in sign). RPBE met it. Trends between faces are barely tested. No measured case had a halogen, a precursor or a large ligand, or was on Mo or a silicide. That check is of clean faces. Among spectators only two values were checked, water's binding among O on Ru and CO's barrier to burning among O on Rh (with 0.44 of a layer, against the measured 0.5), and the mean absolute error was 0.18 eV (20% of the mean size) in rev-vdW-DF2, 0.33 (37%) in r²SCAN+rVV10, 0.18 (21%) in optB88-vdW and 0.27 (30%) in RPBE. These are too few for a pass."], "members": [{"member": "none", "rev-vdW-DF2": -0.31, "r²SCAN+rVV10": -0.43, "optB88-vdW": -0.28, "RPBE": 0.25}, {"member": "PhMe*, 2 in the cell, or 1.1 a nm² (PhMe is toluene, C7H8)", "note": "Its own record lists doubts.", "rev-vdW-DF2": -0.24, "r²SCAN+rVV10": -0.35, "optB88-vdW": -0.22, "RPBE": 0.36}, {"member": "C6H6*, 3 in the cell, or 1.7 a nm² (C6H6 is benzene, C6H6)", "note": "Its own record lists doubts.", "rev-vdW-DF2": -0.22, "r²SCAN+rVV10": -0.34, "optB88-vdW": -0.2, "RPBE": 0.48}, {"member": "PhEt*, 3 in the cell, or 1.7 a nm² (PhEt is ethylbenzene, C8H10)", "note": "Its own record lists doubts.", "rev-vdW-DF2": -0.08, "r²SCAN+rVV10": -0.17, "optB88-vdW": -0.07, "RPBE": 0.64}, {"member": "CH2CHCHCH2*, 2 in the cell, or 1.8 a nm²", "note": "Its own record lists doubts. ", "rev-vdW-DF2": -0.27, "r²SCAN+rVV10": -0.38, "optB88-vdW": -0.24, "RPBE": 0.34}, {"member": "(Cp)*, 4 in the cell, or 2.3 a nm² (Cp is cyclopentadienyl, C5H5)", "note": "Its own record lists doubts.", "rev-vdW-DF2": -0.24, "r²SCAN+rVV10": -0.31, "optB88-vdW": -0.26, "RPBE": 0.44}, {"member": "(EtCp)*, 4 in the cell, or 2.3 a nm² (EtCp is ethylcyclopentadienyl, C7H9)", "note": "Its own record lists doubts.", "rev-vdW-DF2": -0.09, "r²SCAN+rVV10": -0.26, "optB88-vdW": -0.06, "RPBE": 0.75}, {"member": "acac*, 4 in the cell, or 2.3 a nm² (acac is acetylacetonate, C5H7O2)", "note": "Its own record lists doubts. ", "rev-vdW-DF2": -0.13, "r²SCAN+rVV10": -0.35, "optB88-vdW": 0.02, "RPBE": 0.63}, {"member": "CH2CHCH2*, 3 in the cell, or 2.7 a nm²", "note": "Its own record lists doubts.", "rev-vdW-DF2": -0.21, "r²SCAN+rVV10": -0.27, "optB88-vdW": -0.2, "RPBE": 0.31}, {"member": "(CH3)3CN*, 5 in the cell, or 2.9 a nm²", "note": "Its own record lists doubts.", "rev-vdW-DF2": -0.19, "r²SCAN+rVV10": -0.26, "optB88-vdW": -0.19, "RPBE": 0.49}, {"member": "PF3*, 4 in the cell, or 3.6 a nm²", "note": "Its own record lists doubts.", "rev-vdW-DF2": -0.55, "r²SCAN+rVV10": -0.53, "optB88-vdW": -0.57, "RPBE": -0.21}, {"member": "N(CH3)2*, 5 in the cell, or 4.5 a nm²", "note": "Its own record lists doubts. ", "rev-vdW-DF2": 0.13, "r²SCAN+rVV10": 0.07, "optB88-vdW": 0.09, "RPBE": 0.8}, {"member": "Cl*, 6 in the cell, or 5.3 a nm²", "note": "Its own record lists doubts.", "rev-vdW-DF2": 0.15, "r²SCAN+rVV10": 0.07, "optB88-vdW": 0.17, "RPBE": 0.81}, {"member": "Br*, 7 in the cell, or 6.2 a nm²", "note": "Its own record lists doubts.", "rev-vdW-DF2": -0.08, "r²SCAN+rVV10": -0.17, "optB88-vdW": -0.07, "RPBE": 0.54}, {"member": "I*, 7 in the cell, or 6.2 a nm²", "note": "Its own record lists doubts.", "rev-vdW-DF2": 0.12, "r²SCAN+rVV10": 0.05, "optB88-vdW": 0.14, "RPBE": 0.82}, {"member": "O*, 9 in the cell, or 8.0 a nm²", "note": "Its own record lists doubts.", "rev-vdW-DF2": -0.03, "r²SCAN+rVV10": -0.13, "optB88-vdW": 0.03, "RPBE": 0.64}, {"member": "Cl*, 10 in the cell, or 8.9 a nm²", "note": "Its own record lists doubts. ", "rev-vdW-DF2": 0.85, "r²SCAN+rVV10": 0.71, "optB88-vdW": 0.92, "RPBE": 1.73}, {"member": "F*, 12 in the cell, or 10.7 a nm²", "note": "Its own record lists doubts. ", "rev-vdW-DF2": -0.06, "r²SCAN+rVV10": -0.16, "optB88-vdW": -0.02, "RPBE": 0.6}, {"member": "O*, 12 in the cell, or 10.7 a nm²", "note": "Its own record lists doubts.", "rev-vdW-DF2": -0.02, "r²SCAN+rVV10": -0.14, "optB88-vdW": 0.01, "RPBE": 0.67}, {"member": "CO*, 14 in the cell, or 12.5 a nm²", "note": "Its own record lists doubts.", "rev-vdW-DF2": 0.17, "r²SCAN+rVV10": -0.24, "optB88-vdW": 0.4, "RPBE": 1.43}, {"member": "O*, 17 in the cell, or 15.2 a nm²", "note": "Its own record lists doubts. ", "rev-vdW-DF2": 3.16, "r²SCAN+rVV10": 3.37, "optB88-vdW": 3.11, "RPBE": 3.6}], "agreement": {"margin": 0.05, "all methods but RPBE": {"on_each_member's_sign": {"agree": 15, "disagree": 1, "too_close_to_tell": 5}, "on_each_pair's_order": {"agree": 151, "disagree": 13, "too_close_to_tell": 46}}, "all methods": {"on_each_member's_sign": {"agree": 5, "disagree": 15, "too_close_to_tell": 1}, "on_each_pair's_order": {"agree": 147, "disagree": 20, "too_close_to_tell": 43}}, "r²SCAN+rVV10 against rev-vdW-DF2": {"on_each_member's_sign": {"agree": 17, "disagree": 1, "too_close_to_tell": 3}, "on_each_pair's_order": {"agree": 157, "disagree": 7, "too_close_to_tell": 46}, "mean_difference": -0.099, "mean_absolute_difference_as_percent_of_the_mean_size": 34.8, "mean_absolute_difference_in_changes_between_members_as_percent_of_their_mean_size": 18.1}, "optB88-vdW against rev-vdW-DF2": {"on_each_member's_sign": {"agree": 17, "disagree": 0, "too_close_to_tell": 4}, "on_each_pair's_order": {"agree": 170, "disagree": 0, "too_close_to_tell": 40}, "mean_difference": 0.031, "mean_absolute_difference_as_percent_of_the_mean_size": 12.5, "mean_absolute_difference_in_changes_between_members_as_percent_of_their_mean_size": 10.6}, "RPBE against rev-vdW-DF2": {"on_each_member's_sign": {"agree": 7, "disagree": 12, "too_close_to_tell": 2}, "on_each_pair's_order": {"agree": 167, "disagree": 2, "too_close_to_tell": 41}, "mean_difference": 0.679, "mean_absolute_difference_as_percent_of_the_mean_size": 195.3, "mean_absolute_difference_in_changes_between_members_as_percent_of_their_mean_size": 31.7}}}]}